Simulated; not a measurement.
{"formula": "NbWMo4", "space_group": "C2/m", "property": "Bader charges", "method": {"name": "r²SCAN, with Bader's analysis of the density", "program": "our DFT code", "known_error": "In our tests on over 100 crystals, our DFT code's and VASP's mean charges of an element differed by 0.01 e in the median, and by about 0.3 e at most, in perchlorates, where our DFT code's match a calculation with all the electrons."}, "notes": ["Sites are numbered by element in the order of the structure's list, and are given only where an element's atoms differ by 0.05 e or more.", "A Bader charge is not an oxidation state: in a salt it's usually smaller, and in an alloy it also counts how the atoms share the space.", "Our own script averages the atoms' charges, and gives any maximum of the density on a bond between two like atoms of a non-metal or metalloid to those atoms.", "Electrons between the atoms, as in an electride, count as an atom's unless the density has a maximum there.", "The values leave out spin–orbit coupling."], "structure": {"cell": {"a": 10.045, "b": 3.175, "c": 6.354, "beta": 108.42}, "sites": [["Nb", "2a", 0, 0, 0], ["W", "2c", 0, 0, 0.5], ["Mo", "4i", 0.3304, 0, 0.6628], ["Mo", "4i", 0.3328, 0, 0.1689]], "relaxed_in": "r²SCAN", "starting_structure": "a calculated one from the Alexandria database"}, "values": {"mean_charges_e": {"Nb": 0.68, "W": -0.2, "Mo": -0.12}, "charges_of_unlike_sites_e": {"Mo1": -0.09, "Mo2": -0.15}, "mean_basin_volumes_Å3": {"Nb": 14.3, "W": 17.3, "Mo": 16.1}}, "ground_state": {"method": "r²SCAN", "program": "our DFT code", "energy_above_hull_meV_per_atom": 4, "magnetic_order": "none"}, "repeats": [{"of": "Bader's analysis", "report": ["The program critic2 divided VASP's r²SCAN density of our DFT code's structure among the atoms by Bader's method.", "Bader charges, in e, as each element's mean: Nb +0.65, W −0.20 and Mo −0.11.", "Where an element's atoms differ, their charges by site are: Mo1 −0.08 and Mo2 −0.15."]}], "run_times": {"this_property": ["Our DFT code, r²SCAN single point with Bader charges (6 atoms, 972 k-points): 48 s on 4 vCPUs (AMD EPYC)."]}}